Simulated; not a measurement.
{"formula": "LaRu2AlC", "space_group": "Cmcm", "property": "orbital make-up of the electronic states", "method": {"name": "r²SCAN, with Löwdin's projections of the states", "program": "our DFT code", "known_error": "In our tests on 61 crystals, our DFT code and VASP agreed within 0.05 eV on a centre and 1 point on a share nine times in ten, but another choice of orbitals often changes a share by 10 to 60% of itself, and typically moves a centre by 0.1 eV, or by 0.3 for an early metal's d and 0.7 for a metal's p."}, "notes": ["Our DFT code projects the states on free atoms' orbitals, made orthogonal by Löwdin's method, and our own script averages over energy, so counts and shares are approximate.", "A shell's centre is the mean energy of the middle 80% of its filled states, over all its element's atoms, and its marks are the means around their 10% and 90% points. Its count includes its share of the bonds, so a formally empty shell has one too.", "Energies are from the Fermi level, and states are counted down to −12 eV, or −17 for La 5d, Al 3p and C 2p. A shell may have gaps between its marks, so its centre is a mean and needn't be a level. Weight in a distant band can pull a mark far out, and the centre too.", "Densities of states are of both spins, and are converged to about 5%, except beside narrow peaks and in dips. Those at the Fermi level are averaged over about 0.1 eV, so beside a steep edge they take in its tail.", "The rest of the states lies in shells that aren't named, such as most elements' outer s, or in no orbital, as between the atoms. Most metals' empty p shells aren't projected on, so their neighbours' counts and shares take in part of that weight.", "The d shell of La is wide enough to take in part of the neighbours' states, so its weight in the filled states and at the Fermi level can be too high.", "The f shell of La is empty in the free atom, so its count is mixed in from other states, and its weight in the filled states and at the Fermi level depends much on the projection."], "structure": {"cell": {"a": 4.144, "b": 11.217, "c": 7.218}, "sites": [["La", "4c", 0, 0.4461, 0.25], ["Ru", "8f", 0, 0.1621, 0.0592], ["Al", "4c", 0, 0.7246, 0.25], ["C", "4a", 0, 0, 0]], "relaxed_in": "r²SCAN", "starting_structure": "a calculated one from the Alexandria database"}, "values": {"filled_shells": {"La 5d": {"electrons_per_atom": 2.1, "centre_eV": -2.72, "lower_mark_eV": null, "upper_mark_eV": -0.4}, "La 4f": {"electrons_per_atom": 0.2, "centre_eV": -2.04, "lower_mark_eV": -5.6, "upper_mark_eV": -0.2}, "Ru 4d": {"electrons_per_atom": 7.3, "centre_eV": -2.56, "lower_mark_eV": -5.0, "upper_mark_eV": -0.6}, "Al 3p": {"electrons_per_atom": 2.1, "centre_eV": -2.64, "lower_mark_eV": -6.1, "upper_mark_eV": -0.6}, "C 2p": {"electrons_per_atom": 3.0, "centre_eV": -4.03, "lower_mark_eV": -5.3, "upper_mark_eV": -1.5}}, "states_at_the_fermi_level_per_eV_per_atom": 0.8, "mean_states_per_eV_per_atom_in_ranges_from_the_fermi_level": {"−1.5 to 0 eV": 0.85, "−0.3 to 0 eV": 0.82, "0 to 0.3 eV": 0.7, "0 to 1.5 eV": 0.44}, "shares_at_the_fermi_level_percent": {"Ru 4d": 58, "La 5d": 15, "Al 3p": 10, "C 2p": 6, "La 4f": 2, "the rest": 8}, "states_at_the_fermi_level_per_eV_per_atom_of_its_element": {"La 5d": 0.61, "La 4f": 0.085, "Ru 4d": 1.16, "Al 3p": 0.4, "C 2p": 0.23}}, "ground_state": {"method": "r²SCAN", "program": "our DFT code", "energy_above_hull_meV_per_atom": 39, "magnetic_order": "none"}, "notes_on_the_results": {"notes": ["Part of La 5d lies far down, among the s bands, which pull its lower mark down to −7.9 eV, so that isn't given as a value.", "Within 1.5 eV of the Fermi level the density of states, per eV and atom and averaged over about 0.1 eV, is highest (1.15) at −1.15 eV. Within 1.5 eV of the Fermi level it is lowest (0.27) at +1.35 eV."]}, "run_times": {"this_property": ["Our DFT code, r²SCAN single point with density of states (10 atoms, 405 k-points, 2,601-point k-mesh for the density of states): 32 s on 16 vCPUs (AMD EPYC)."]}}